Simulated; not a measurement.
{"formula": "SrAgF4", "space_group": "C2/m", "property": "phonon spectrum", "method": {"name": "harmonic phonons by finite displacements in r²SCAN", "program": "The DFT code for the forces and phonopy 4.13 for the interpolation, with our own scripts for the force constants and sums", "known_error": "In our tests of r²SCAN on magnetic insulators, mostly with a U, the highest optical frequency at Γ, without any longitudinal shift, was typically 1% from the measured one and at worst 35% (17 crystals), and the entropy, which lacks the spins' part, up to 22% too low (4)."}, "notes": ["The force constants are from frozen waves at 8 distinct wavevectors, on a superlattice that is at least 8 Å across.", "Its magnetic state has less symmetry than its space group, as has any distortion that comes with it, which can split modes, and where it makes two kinds of one named point, the softer is listed.", "The LO–TO splitting is from Born charges and ε∞ found by perturbation theory with PBEsol+U, on the crystal as relaxed in PBEsol+U, with a U of 5 eV on Ag, so the longitudinal modes and the highest frequency are less sure than the rest.", "The optical frequencies at Γ are without the shift of the longitudinal modes.", "On a superlattice under 10 Å across the displacements may be off by 5% or more, since it has few of the long waves on which they rest.", "The sums over the modes are given whether or not the crystal survives to each temperature, and leave out anharmonicity, thermal expansion and the spins' part.", "An instability between the calculated wavevectors could be missed, as could a weak one to a uniform strain.", "The Debye temperature is that of a Debye spectrum with the same mean frequency, and can lie far from the usual one, which rests on the sound waves.", "The dispersion's lines are in the reciprocal axes of the conventional cell, and run from Γ up to the wave that doubles the primitive cell. A point with * is interpolated, which is least sure for the lowest branches, and can make a real mode imaginary. At ζ = 0 the longitudinal modes have their shift for that direction. On a superlattice under 10 Å across, a low mode with * can be off by half or more, as one was in our test of HfVGe. The moments make some equivalent directions unlike. Each line is only one of those, and its indices don't say which.", "Wavevectors q are in the reciprocal axes of the conventional cell.", "The remaining notes are on the crystal's structure and ground state.", "r²SCAN can choose the wrong magnetic order, or give one to a crystal that really has none."], "caution": "The crystal's structure or ground state is in some doubt; see the notes after the results.", "values": {"has_imaginary_modes": false, "highest_frequency_cm-1": 469, "optical_frequencies_at_gamma_cm-1": [97, 129, 139, 158, 160, 184, 193, 255, 265, 267, 274, 320, 373, 396, 425], "highest_longitudinal_frequency_at_gamma_cm-1": 469, "frequencies_at_zone_boundary_cm-1": {"q = (1, 0, 0)": [32, 62, 89, 107, 119, 142, 175, 176, 194, 204, 235, 244, 279, 294, 327, 396, 417, 422], "q = (1/2, 1/2, 1/2)": [52, 61, 80, 108, 123, 172, 179, 185, 199, 229, 243, 254, 266, 274, 343, 385, 408, 415], "q = (1, 0, 1/2)": [53, 70, 82, 115, 132, 161, 177, 183, 201, 203, 216, 231, 289, 311, 329, 375, 404, 424], "q = (0, 0, 1/2)": [65, 69, 72, 73, 114, 127, 156, 179, 191, 223, 259, 272, 274, 279, 280, 398, 423, 469], "q = (1/2, 1/2, 0)": [67, 78, 92, 96, 116, 147, 162, 170, 208, 235, 237, 257, 263, 294, 324, 388, 412, 432]}, "dispersion_cm-1": {"(ζ, 0, 0)": {"ζ = 0": [0, 0, 0, 99, 129, 139, 160, 181, 184, 193, 255, 267, 274, 320, 326, 373, 425, 434], "ζ = 1/4*": [30, 32, 58, 103, 120, 133, 177, 179, 186, 203, 247, 263, 268, 311, 325, 382, 424, 433], "ζ = 1/2*": [44, 56, 87, 108, 132, 133, 155, 186, 204, 228, 228, 239, 273, 295, 325, 392, 421, 428], "ζ = 3/4*": [39, 63, 96, 107, 124, 138, 164, 181, 206, 211, 229, 242, 283, 286, 327, 396, 420, 422], "ζ = 1": [32, 62, 89, 107, 119, 142, 175, 176, 194, 204, 235, 244, 279, 294, 327, 396, 417, 422]}, "(0, ζ, 0)": {"ζ = 0": [0, 0, 0, 97, 137, 145, 158, 160, 184, 193, 255, 265, 267, 289, 320, 396, 425, 452], "ζ = 1/4*": [25, 38, 53, 93, 138, 149, 159, 167, 191, 193, 244, 259, 272, 293, 321, 397, 419, 450], "ζ = 1/2*": [52, 68, 79, 90, 138, 152, 160, 164, 201, 204, 235, 242, 282, 305, 310, 403, 406, 442], "ζ = 3/4*": [60, 64, 84, 100, 130, 142, 171, 171, 196, 209, 232, 242, 287, 293, 320, 398, 412, 430], "ζ = 1": [32, 62, 89, 107, 119, 142, 175, 176, 194, 204, 235, 244, 279, 294, 327, 396, 417, 422]}, "(0, 0, ζ)": {"ζ = 0": [0, 0, 0, 98, 129, 139, 158, 160, 184, 245, 255, 267, 274, 278, 320, 373, 425, 462], "ζ = 1/8*": [18, 19, 35, 96, 123, 140, 155, 165, 186, 242, 256, 269, 274, 278, 313, 378, 425, 463], "ζ = 1/4*": [35, 37, 68, 90, 108, 146, 148, 172, 189, 233, 257, 272, 273, 278, 299, 388, 424, 466], "ζ = 3/8*": [52, 55, 80, 91, 97, 138, 153, 177, 191, 226, 259, 272, 274, 279, 285, 395, 424, 468], "ζ = 1/2": [65, 69, 72, 73, 114, 127, 156, 179, 191, 223, 259, 272, 274, 279, 280, 398, 423, 469]}}, "density_of_states": {"bin_width_cm-1": 25, "percent_of_modes": [0, 2, 9, 7, 8, 6, 8, 8, 6, 9, 6, 7, 4, 2, 0, 6, 6, 4, 1]}, "mean_frequency_cm-1": 219, "mean_frequency_by_element_cm-1": {"Ag": 142, "Sr": 144, "F": 258}, "debye_temperature_of_the_mean_frequency_K": 421, "widest_gap_cm-1": 17, "branch_groups": [{"branches": 15, "range_cm-1": [0, 356], "kinetic_energy_percent": {"F": 63, "Sr": 20, "Ag": 17}}, {"branches": 3, "range_cm-1": [373, 469], "kinetic_energy_percent": {"F": 86, "Ag": 14}}], "zero_point_energy_meV_per_atom": 40.8, "vibrational_free_energy_meV_per_atom": {"50 K": 40, "100 K": 37, "200 K": 21, "298 K": -4, "600 K": -123, "1000 K": -340}, "vibrational_entropy_J_per_K_mol_atoms": {"50 K": 3.0, "100 K": 9.2, "200 K": 20.6, "298 K": 29.1, "600 K": 45.5, "1000 K": 58.0}, "isochoric_heat_capacity_J_per_K_mol_atoms": {"50 K": 5.6, "100 K": 12.7, "200 K": 19.8, "298 K": 22.3, "600 K": 24.2, "1000 K": 24.7}, "isochoric_specific_heat_at_298_K_J_per_g_K": 0.493, "mean_on_site_force_constant_N_per_m": {"Ag": 217, "Sr": 127, "F": 86}, "rms_displacement_along_one_axis_at_298_K_Å": {"Ag": 0.11, "Sr": 0.093, "F": 0.124}, "rms_displacement_along_one_axis_at_0_K_Å": {"Ag": 0.043, "Sr": 0.041, "F": 0.067}, "rms_displacement_by_axis_at_298_K_Å": {"Ag": {"a": 0.123, "b": 0.112, "c": 0.104}, "Sr": {"a": 0.092, "b": 0.091, "c": 0.099}, "F": {"a": 0.126, "b": 0.126, "c": 0.124}}}, "structure": {"cell": {"a": 5.868, "b": 5.796, "c": 5.549, "beta": 99.98}, "sites": [["Ag", "2a", 0, 0, 0], ["Sr", "2d", 0, 0.5, 0.5], ["F", "8j", 0.1891, 0.2379, 0.2428]], "relaxed_in": "r²SCAN", "starting_structure": "a calculated one from the Alexandria database"}, "ground_state": {"method": "r²SCAN", "program": "dft", "energy_above_hull_meV_per_atom": 26, "magnetic_order": "antiferromagnetic"}, "notes_on_the_results": {"notes": ["The zone's boundary is listed only where a wave doubles the cell. The softest mode there has 55% of its kinetic energy on Ag and 43% on F, and moves the atoms mostly along b.", "The forces are those of its calculated antiferromagnetic order at 0 K.", "The remaining notes are on the crystal's structure and ground state.", "The crystal lies 26 meV per atom above another structure of this formula, one built by analogy with a form of SrCuF₄, in space group I4/mcm.", "Without a U, the gap in r²SCAN of a compound with moments on an open d shell can be several times too narrow."]}, "run_times": {"this_property": ["r²SCAN single point, 97 runs (spin-polarised): from 7 s to 43 s (both of those: 12 atoms, 144 k-points) on 16 vCPUs (AMD EPYC), summing to 28 min.", "PBEsol+U single point, 4 runs (12 atoms, spin-polarised): from 6 s (30 k-points, light settings) to 14 s (60 k-points) on 4 vCPUs (AMD EPYC), summing to 43 s.", "PBEsol+U single point (12 atoms, 216 k-points, spin-polarised): 12 s on 16 vCPUs (AMD EPYC).", "PBEsol+U search for the lowest filling of the orbitals, 2 runs (12 atoms, 18 k-points, spin-polarised, light settings): 5 to 6 s each on 4 vCPUs (AMD EPYC).", "PBEsol+U relaxation (12 atoms, 60 k-points, spin-polarised, 5 steps): 9 s on 16 vCPUs (AMD EPYC).", "PBEsol+U single point with band energies, 2 runs (12 atoms, 216 k-points, spin-polarised): 13 s (bands at 62 k-points) and 25 s (bands at 194 k-points) on 16 vCPUs (AMD EPYC).", "PBEsol+U DFPT permittivity and Born charges with their ground state (12 atoms, 96 k-points, further k-points of its own for the field's response, spin-polarised): 30 s on 16 vCPUs (AMD EPYC).", "phonopy, phonon spectrum and thermal properties from given force constants (6 atoms): 2 s on 4 vCPUs (AMD EPYC).", "phonopy, phonon density of states from given force constants (6 atoms): 2 s on 4 vCPUs (AMD EPYC).", "phonopy, phonon dispersion from given force constants (6 atoms): 2 s on 4 vCPUs (AMD EPYC).", "Together these used 8.0 vCPU-hours."]}}